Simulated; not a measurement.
{"formula": "CaNiRuGe2", "space_group": "I-4m2", "property": "orbital make-up of the electronic states", "method": {"name": "r²SCAN, with Löwdin's projections of the states", "program": "our DFT code", "known_error": "In our tests on 61 crystals, our DFT code and VASP agreed within 0.05 eV on a centre and 1 point on a share nine times in ten, but another choice of orbitals often changes a share by 10 to 60% of itself, and typically moves a centre by 0.1 eV, or by 0.3 for an early metal's d and 0.7 for a metal's p."}, "notes": ["Our DFT code projects the states on free atoms' orbitals, made orthogonal by Löwdin's method, and our own script averages over energy, so counts and shares are approximate.", "A shell's centre is the mean energy of the middle 80% of its filled states, over all its element's atoms, and its marks are the means around their 10% and 90% points. Its count includes its share of the bonds, so a formally empty shell has one too.", "Energies are from the Fermi level, and states are counted down to −12 eV, or −17 for Ge 4s and Ge 4p. A shell may have gaps between its marks, so its centre is a mean and needn't be a level. Weight in a distant band can pull a mark far out, and the centre too.", "Densities of states are of both spins, and are converged to about 5%, except beside narrow peaks and in dips. Those at the Fermi level are averaged over about 0.1 eV, so beside a steep edge they take in its tail.", "The rest of the states lies in shells that aren't named, such as most elements' outer s, or in no orbital, as between the atoms. Most metals' empty p shells aren't projected on, so their neighbours' counts and shares take in part of that weight.", "The empty d shell of Ca is projected on for the shares, and not for the counts.", "The d shell of Ca is wide enough to take in part of the neighbours' states, so its weight at the Fermi level can be too high."], "structure": {"cell": {"a": 4.033, "c": 10.527}, "sites": [["Ca", "2a", 0, 0, 0], ["Ni", "2c", 0, 0.5, 0.25], ["Ru", "2d", 0, 0.5, 0.75], ["Ge", "4e", 0, 0, 0.3728]], "relaxed_in": "r²SCAN", "starting_structure": "a calculated one from the Open Quantum Materials Database"}, "values": {"filled_shells": {"Ni 3d": {"electrons_per_atom": 8.9, "centre_eV": -2.2, "lower_mark_eV": -3.6, "upper_mark_eV": -1.2}, "Ru 4d": {"electrons_per_atom": 7.6, "centre_eV": -2.58, "lower_mark_eV": -5.0, "upper_mark_eV": -0.8}, "Ge 4s": {"electrons_per_atom": 1.5, "centre_eV": -9.26, "lower_mark_eV": -10.7, "upper_mark_eV": -4.5}, "Ge 4p": {"electrons_per_atom": 3.1, "centre_eV": -3.52, "lower_mark_eV": -5.9, "upper_mark_eV": -1.2}}, "states_at_the_fermi_level_per_eV_per_atom": 0.32, "mean_states_per_eV_per_atom_in_ranges_from_the_fermi_level": {"−1.5 to 0 eV": 0.65, "−0.3 to 0 eV": 0.33, "0 to 0.3 eV": 0.37, "0 to 1.5 eV": 0.53}, "shares_at_the_fermi_level_percent": {"Ru 4d": 33, "Ge 4p": 24, "Ni 3d": 16, "Ca 3d": 13, "Ge 4s": 4, "the rest": 9}, "states_at_the_fermi_level_per_eV_per_atom_of_its_element": {"Ca 3d": 0.21, "Ni 3d": 0.25, "Ru 4d": 0.52, "Ge 4s": 0.035, "Ge 4p": 0.19}}, "ground_state": {"method": "r²SCAN", "program": "our DFT code", "energy_above_hull_meV_per_atom": 0, "magnetic_order": "none"}, "notes_on_the_results": {"notes": ["Within 1.5 eV of the Fermi level the density of states, per eV and atom and averaged over about 0.1 eV, is highest (1.46) at −1.30 eV. Within 1.5 eV of the Fermi level it is lowest (0.32) at −0.05 eV."]}, "run_times": {"this_property": ["Our DFT code, r²SCAN single point with density of states, 2 runs (5 atoms, 10×10×10 k-mesh, 17×17×17 k-mesh for the density of states): 57 s each on 4 vCPUs (AMD EPYC).", "Of these, the runs added for the analysis of the shells (methods run: r²SCAN) used 3.8 vCPU-minutes.", "Of these, the runs added for the analysis of the Fermi level (methods run: r²SCAN) used 3.8 vCPU-minutes.", "A calculation may also rest on runs that weren't added for it."]}}